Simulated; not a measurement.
{"formula": "Sc5CuZn4", "space_group": "P4/mmm", "property": "plasma frequency and Fermi velocity", "method": {"name": "r²SCAN", "program": "The DFT code and BoltzTraP2 26.3.1", "known_error": "In our tests on 28 metals, its plasma frequencies missed the measured ones by 13% in the median and were mostly too high, most of all in the magnets Fe and FeSn, at 1.7 and 2.6 times the measured."}, "notes": ["BoltzTraP2 interpolated the bands from 759 irreducible k-points. The sums over the Fermi surface are at 300 K, without spin–orbit coupling. The plasma frequency is Drude's, unscreened. All electrons are taken to have one mean free path λ, which isn't calculated. Correlations that make electrons heavier are left out."], "structure": {"cell": {"a": 3.304, "c": 16.643}, "sites": [["Sc", "1a", 0, 0, 0], ["Sc", "2g", 0, 0, 0.2023], ["Sc", "2g", 0, 0, 0.4051], ["Cu", "1d", 0.5, 0.5, 0.5], ["Zn", "2h", 0.5, 0.5, 0.1014], ["Zn", "2h", 0.5, 0.5, 0.3027]], "relaxed_in": "r²SCAN", "starting_structure": "a calculated one from the Alexandria database"}, "values": {"plasma_frequency_eV": 4.25, "rms_fermi_velocity_1e5_m_per_s": 4.22, "resistivity_times_mean_free_path_1e-16_ohm_m2": 12.1, "lowest_plasma_frequency_eV": 3.81, "highest_plasma_frequency_eV": 4.46, "resistivity_times_mean_free_path_along_best_axis_1e-16_ohm_m2": 11.2, "resistivity_times_mean_free_path_along_worst_axis_1e-16_ohm_m2": 14.3}, "ground_state": {"method": "r²SCAN", "program": "dft", "energy_above_hull_meV_per_atom": 1, "magnetic_order": "none"}, "notes_on_the_results": {"notes": ["The plasma frequency is 4.46 eV in the ab plane and 3.81 along c, with a root mean square of 4.25. On their own k-mesh, these sums have 0.71 states per eV and atom at the Fermi level.", "The resistivity times λ is 11.2 × 10⁻¹⁶ Ω m² in the ab plane and 14.3 along c, with a harmonic mean of 12.1."]}, "run_times": {"this_property": ["r²SCAN single point with band energies (10 atoms, 288 k-points, bands at 56 k-points): 20 s on 4 vCPUs (AMD EPYC).", "r²SCAN single point with band energies, 6 runs (10 atoms, 288 k-points): from 12 s (bands at 128 k-points) to 22 s (bands at 759 k-points) on 16 vCPUs (AMD EPYC), summing to 1.7 min.", "BoltzTraP2, band interpolation and Boltzmann transport, 4 runs (10 atoms, 8 bands): from 5 s (56 irreducible k-points) to 9 s (759 irreducible k-points) on 4 vCPUs (Intel Xeon), summing to 25 s.", "Together these used 30 vCPU-minutes."]}}